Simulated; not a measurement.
{"series": "decomposition of an adsorbed fragment, as the crystal changes (reaction: Si₂H₅* → SiH(SiH₃)* + H*; face: (001)-2×1; cover of the other sites: none; site: the two atoms of one dimer; other atom's group: H)", "what_changes": "the crystal", "about": "These values are gathered from the members' own records, and the series may have further members that aren't given here. A pair of members is compared in the methods that have both. The methods disagree on it if two put it in opposite orders, each by more than any stated margin, and it's otherwise too close to tell if one is within that margin. Signs are counted likewise. A percentage is null where the mean size is within the margin. Agreement between methods doesn't show that they're right.", "quantities": [{"quantity": "the reaction energy, in eV", "methods_and_checks": ["Plane-wave PAW DFT on slabs in the DFT code, with no zero-point terms. A learned potential proposed the structures, r²SCAN+rVV10 converged them, and any other method is a single point on those. This sort of step missed our check against measurements. Against a barrier that we estimated from the measured lifetime of SiH₃ on Si(001) and an assumed prefactor, with zero-point terms added and the lowest of our mechanisms, r²SCAN+rVV10 was 0.34 eV too low (36% of its size). On the same structures the error was 0.34 eV (37%) in HSE06-D3(BJ), 0.53 eV (56%) in rev-vdW-DF2, 0.40 eV (43%) in RPBE. RPBE has no dispersion term, so can put a state that dispersion binds, as it does a large adsorbed molecule, far too high. The methods' agreement is therefore also counted without it."], "members": [{"member": "Ge, at the two atoms of one dimer (Ge–Si₂H₅ and Ge–H)", "note": "Its own record lists a doubt.", "r²SCAN+rVV10": -0.17, "HSE06-D3(BJ)": -0.06, "rev-vdW-DF2": 0.01, "RPBE": -0.04}, {"member": "Si, at the two atoms of one dimer (Si–Si₂H₅ and Si–H)", "note": "Its own record lists a doubt. In one of its states a bare dimer is flat, and the methods disagree on what that costs.", "r²SCAN+rVV10": -0.76, "HSE06-D3(BJ)": -0.68, "rev-vdW-DF2": -0.64, "RPBE": -0.71}], "agreement": {"margin": 0.03, "all methods but RPBE": {"on_each_member's_sign": {"agree": 1, "disagree": 0, "too_close_to_tell": 1}, "on_each_pair's_order": {"agree": 1, "disagree": 0}}, "all methods": {"on_each_member's_sign": {"agree": 1, "disagree": 0, "too_close_to_tell": 1}, "on_each_pair's_order": {"agree": 1, "disagree": 0}}, "HSE06-D3(BJ) against r²SCAN+rVV10": {"on_each_member's_sign": {"agree": 2, "disagree": 0}, "on_each_pair's_order": {"agree": 1, "disagree": 0}, "mean_difference": 0.095, "mean_absolute_difference_as_percent_of_the_mean_size": 20.4, "mean_absolute_difference_in_changes_between_members_as_percent_of_their_mean_size": 5.1}, "rev-vdW-DF2 against r²SCAN+rVV10": {"on_each_member's_sign": {"agree": 1, "disagree": 0, "too_close_to_tell": 1}, "on_each_pair's_order": {"agree": 1, "disagree": 0}, "mean_difference": 0.15, "mean_absolute_difference_as_percent_of_the_mean_size": 32.3, "mean_absolute_difference_in_changes_between_members_as_percent_of_their_mean_size": 10.2}, "RPBE against r²SCAN+rVV10": {"on_each_member's_sign": {"agree": 2, "disagree": 0}, "on_each_pair's_order": {"agree": 1, "disagree": 0}, "mean_difference": 0.09, "mean_absolute_difference_as_percent_of_the_mean_size": 19.4, "mean_absolute_difference_in_changes_between_members_as_percent_of_their_mean_size": 13.6}}}]}